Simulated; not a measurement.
{"formula": "SnS", "space_group": "Cmcm", "property": "point defect", "of": {"defect": "Mg on Sn's site"}, "method": {"name": "HSE06 supercell at one k-point, with the atoms held where r²SCAN+rVV10 left them after a search in PBEsol, and corrected for its size", "program": "VASP 6.6.1, with our DFT code for the band gap and the permittivities, and pydefect 0.10.1 for the correction", "known_error": "This sort of defect wasn't checked systematically, but donors' levels deeper than 0.1 eV were 0.3 eV from measured ones on average, and anion vacancies' 0.5 eV."}, "notes": ["An electron that might trap itself beside it wasn't sought. Places off the site weren't searched at a charge of 0, and so small an ion may lie lower at one. Only the nearest neighbours are listed, so longer bonds may be left out.", "The remaining notes are on the crystal's structure and ground state.", "A real form can lie above another if it is made at high pressure or temperature. DFT can also misrank two forms, as r²SCAN puts rutile above anatase, and hcp Co above bcc."], "caution": "Some of these results are doubtful; see the notes after them.", "values": {"host_band_gap_eV": 0.57, "stable_charges": [0], "transition_levels": []}, "structure": {"cell": {"a": 4.062, "b": 11.565, "c": 4.063}, "sites": [["Sn", "4c", 0, 0.1251, 0.25], ["S", "4c", 0, 0.3476, 0.25]], "relaxed_in": "r²SCAN+rVV10", "starting_structure": "a measured one from the Crystallography Open Database"}, "ground_state": {"method": "r²SCAN+rVV10", "program": "our DFT code", "energy_above_hull_meV_per_atom": 23, "magnetic_order": "none"}, "notes_on_the_results": {"notes": ["By its imaginary polar vibration the perfect crystal would distort at 0 K, and these numbers are for the undistorted form.", "Charges from +2 to −2 were calculated, in a supercell of 48 atoms whose images lie 11.6 Å apart. There, at one mean-value k-point, away from Γ, VASP relaxed 15 defect structures with PBEsol, and then, with r²SCAN+rVV10, the best at each charge that the defect held. A relaxation stops, often at its first step in the second functional, once it is predicted to gain under 4 meV more in the first or 8 meV in the second, and that gain is counted. One that runs out of steps may have up to 50 meV left. The size correction (after Kumagai and Oba) uses a static permittivity taken as 20 to over 200 by axis. In our DFT code's perturbation theory with r²SCAN a polar vibration is imaginary, at 97i cm⁻¹, so the crystal has no static permittivity of its own, and that vibration is taken as real and very soft.", "VASP then ran HSE06 on one of the defect's structures and on the perfect cell, with the atoms held. Those are the states that were stable in r²SCAN or might become so, and the hybrid hasn't tested any other charge. The valence-band top is the perfect cell's highest level, moved by r²SCAN's step from its k-point to the true top, and the gap of 0.6 eV is HSE06's by our DFT code. These values leave out spin–orbit coupling, which narrows the ground state's gap by 0.02 eV.", "The defect is neutral at every Fermi level, with no level found in the gap. No positive state was found to be stable in the gap. No negative state was found to be stable in the gap.", "Counting from the valence-band top, the study from r²SCAN+rVV10's energies, in the same gap, has no level in the gap.", "At a charge of 0, it has 5 S at 2.42 to 2.73 Å, where Sn had 5 S at 2.57 to 2.89 Å, and lies 0.6 Å off the site.", "The remaining notes are on the crystal's structure and ground state.", "The crystal lies 23 meV per atom above another structure of this formula, a measured one (COD 8104281) in space group Pnma.", "In r²SCAN+rVV10, a gap as narrow as this crystal's is often half the real one, or less."]}, "run_times": {"this_property": ["Our DFT code, r²SCAN single point, 2 runs (4 atoms): 4 s (120 k-points) and 5 s (400 k-points) on 4 vCPUs.", "Our DFT code, r²SCAN single point with band energies, 5 runs (4 atoms): from 3 s (240 k-points, bands at 10 k-points) to 15 s (240 k-points, bands at 239 k-points) on 4 vCPUs, summing to 32 s.", "Our DFT code, HSE06 single point with band energies (4 atoms, 300 k-points, bands at 5 k-points): 73 s on 16 vCPUs (AMD EPYC).", "Our DFT code, r²SCAN DFPT Γ-point phonons, permittivity and Born charges with their ground state (4 atoms, 240 k-points, 750-point k-mesh for the density and further k-points of its own for the field's response): 39 s on 16 vCPUs (AMD EPYC).", "pydefect, finite-size charge corrections, 14 runs: 2 to 3 s each on 4 vCPUs, summing to 33 s.", "Its runs, timed or not, include those on the perfect crystal, and the semilocal search for the defect's structures."]}}